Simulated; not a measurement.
{"formula": "CaCr2Se4", "space_group": "P2/m", "property": "infrared spectrum", "method": {"name": "r²SCAN, from the harmonic vibrations at Γ and the Born charges, with those charges from Berry phases, and with the electronic permittivity in HSE06", "program": "dft", "known_error": "In our tests of r²SCAN on 200 measured infrared and Raman lines of 41 crystals, half of the frequencies were within 1.6% and nine in ten within 7%, soft ones worst, but no intensity was compared with a measurement; none of those tests was on a magnet."}, "notes": ["In our tests HSE06's electronic permittivity was 5% below the measured one in MnO, and 7 to 25% below PBEsol+U's in four oxides.", "By symmetry, the optical modes are 4Ag + 2Bg, seen in Raman spectra alone; and 4Au + 8Bu, seen in infrared spectra alone.", "Only a few kinds of bond are examined in naming a mode's motion, so it may also stretch others.", "The lines are at their harmonic, transverse frequencies. Stability away from Γ wasn't calculated. Intensities are areas, averaged over directions and for a mole of the formula as it's written. A relative one has the largest as 100, and is null where symmetry forbids the line. Brackets give the direction of the field that is absorbed. Only the main shares of the kinetic energy are given.", "The remaining notes are on the crystal's structure and ground state.", "r²SCAN can choose the wrong magnetic order, or give one to a crystal that really has none."], "caution": "Some of these results are doubtful; see the notes after them.", "values": {"infrared_active_lines": 12, "strongest_line_cm-1": 236, "its_intensity_km_per_mol": 628, "total_intensity_km_per_mol": 1996, "highest_polar_longitudinal_frequency_cm-1": 297, "lines": [{"frequency_cm-1": 89, "symmetry": "Bu (⊥ b)", "relative_intensity": 3, "raman_active": false, "kinetic_energy": "Se 66%, Cr 18%, Ca 17%"}, {"frequency_cm-1": 95, "symmetry": "Au (∥ b)", "relative_intensity": 4, "raman_active": false, "kinetic_energy": "Se 64%, Ca 24%"}, {"frequency_cm-1": 122, "symmetry": "Bu (⊥ b)", "relative_intensity": 9, "raman_active": false, "kinetic_energy": "Se 55%, Ca 35%"}, {"frequency_cm-1": 133, "symmetry": "Ag", "relative_intensity": null, "raman_active": true, "kinetic_energy": "Se 100%"}, {"frequency_cm-1": 134, "symmetry": "Bg", "relative_intensity": null, "raman_active": true, "kinetic_energy": "Se 100%"}, {"frequency_cm-1": 161, "symmetry": "Au (∥ b)", "relative_intensity": 6, "raman_active": false, "kinetic_energy": "Ca 64%, Cr 21%, Se 16%"}, {"frequency_cm-1": 161, "symmetry": "Bg", "relative_intensity": null, "raman_active": true, "kinetic_energy": "Se 100%"}, {"frequency_cm-1": 167, "symmetry": "Ag", "relative_intensity": null, "raman_active": true, "kinetic_energy": "Se 100%"}, {"frequency_cm-1": 170, "symmetry": "Ag", "relative_intensity": null, "raman_active": true, "kinetic_energy": "Se 100%"}, {"frequency_cm-1": 179, "symmetry": "Bu (⊥ b)", "relative_intensity": 16, "raman_active": false, "kinetic_energy": "Ca 53%, Se 40%"}, {"frequency_cm-1": 200, "symmetry": "Bu (⊥ b)", "relative_intensity": 65, "raman_active": false, "kinetic_energy": "Ca 65%, Cr 20%"}, {"frequency_cm-1": 205, "symmetry": "Ag", "relative_intensity": null, "raman_active": true, "kinetic_energy": "Se 100%"}, {"frequency_cm-1": 225, "symmetry": "Au (∥ b)", "relative_intensity": 0, "raman_active": false, "kinetic_energy": "Cr 77%, Se 22%", "motion": "stretches Cr–Se"}, {"frequency_cm-1": 234, "symmetry": "Bu (⊥ b)", "relative_intensity": 15, "raman_active": false, "kinetic_energy": "Cr 69%, Se 28%", "motion": "stretches Cr–Se"}, {"frequency_cm-1": 236, "symmetry": "Au (∥ b)", "relative_intensity": 100, "raman_active": false, "kinetic_energy": "Cr 67%, Se 30%", "motion": "stretches Cr–Se"}, {"frequency_cm-1": 245, "symmetry": "Bu (⊥ b)", "relative_intensity": 89, "raman_active": false, "kinetic_energy": "Cr 64%, Se 31%", "motion": "stretches Cr–Se"}, {"frequency_cm-1": 278, "symmetry": "Bu (⊥ b)", "relative_intensity": 9, "raman_active": false, "kinetic_energy": "Cr 78%, Se 19%", "motion": "stretches Cr–Se"}, {"frequency_cm-1": 280, "symmetry": "Bu (⊥ b)", "relative_intensity": 0, "raman_active": false, "kinetic_energy": "Cr 89%", "motion": "stretches Cr–Se"}]}, "structure": {"cell": {"a": 6.394, "b": 3.782, "c": 6.95, "beta": 107.52}, "sites": [["Ca", "1a", 0, 0, 0], ["Cr", "1f", 0, 0.5, 0.5], ["Cr", "1g", 0.5, 0, 0.5], ["Se", "2m", 0.2363, 0, 0.7071], ["Se", "2n", 0.2689, 0.5, 0.2911]], "relaxed_in": "r²SCAN", "starting_structure": "a calculated one, made by putting other elements into a structure from the Materials Project or the Crystallography Open Database and relaxing it with the learned potential PET-OMat"}, "ground_state": {"method": "r²SCAN", "program": "dft", "energy_above_hull_meV_per_atom": 32, "magnetic_order": "ferromagnetic", "kind_of_order_is_decided_in_this_method": false}, "notes_on_the_results": {"notes": ["The second strongest line, at 245 cm⁻¹, is 89% as strong as the strongest, so a small error could make them change places.", "The Born charges, as means over directions and each element's atoms, are 2.96 for Ca, 2.24 for Cr and −1.86 for Se. A line's dipole needn't follow from the mean Born charges, since their principal values run from 2.27 to 4.33 for Ca, from 0.59 to 3.73 for Cr and from −2.64 to −0.96 for Se.", "The remaining notes are on the crystal's structure and ground state.", "The magnetic order is undecided, since the lowest states are too close to rank with confidence.", "The gap depends on the order: in r²SCAN and on the same k-points, another state, with opposed spins and no net moment, has a gap that is 0.22 eV wider.", "Without a U, the gap in r²SCAN of a compound with moments on an open d shell can be several times too narrow."]}, "run_times": {"this_property": ["r²SCAN finite-difference Γ-point phonons with their ground state (7 atoms, 140 k-points, spin-polarised): 3.4 min on 16 vCPUs (Intel Xeon).", "r²SCAN single point with Berry-phase polarisation, 15 runs (7 atoms, 360 k-points, spin-polarised): 15 to 68 s each on 16 vCPUs, summing to 8.4 min.", "HSE06 single point (7 atoms, 54 k-points, spin-polarised): 17 s on 16 vCPUs (AMD EPYC).", "HSE06 DFPT permittivity and Born charges with their ground state (7 atoms, 54 k-points, further k-points of its own for the field's response, spin-polarised): 17 min on 32 vCPUs (Intel Xeon).", "Together these used 12 vCPU-hours."]}}